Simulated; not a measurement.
{"formula": "Ca3SiO", "space_group": "Pm-3m", "property": "surface energy and band edges", "of": {"face": "(1 0 0)", "termination": "half a plane of Ca2O, with CaSi at 2.35 Å beneath it as cut"}, "method": {"name": "r²SCAN on a slab, with HSE06 for the band edges that are marked so", "program": "dft", "known_error": "In our tests on ten faces, ionisation energies were on average 0.4 eV off in HSE06 and 0.8 in r²SCAN, and up to 1.1 and 1.7 too low (MgO), and seven faces' affinities 0.3 and 0.4 eV off on average, and up to 0.9 and 1.2; the surface energy is untested."}, "notes": ["The band edges given are the crystal's own.", "The surface stress is rough: in our test on one face of a metal, it went from 0.8 to 1.9 N/m with the mesh and the thickness.", "The cut leaves half of one plane on each side, and a face that ends in a whole plane can have very different values.", "The cut breaks 18.1 Ca–Si (3.32 Å) and 9.1 Ca–O (2.35 Å) bonds per nm², for the two new faces together.", "The slab is bare and stoichiometric. A learned potential (PET-OMat) chose its cut and starting positions, from which r²SCAN relaxed it, with its middle held. A reconstruction may have been missed."], "caution": "Some of these results are doubtful; see the notes after them.", "values": {"surface_energy_J_per_m2": 1.03, "ionisation_energy_eV": 1.56, "electron_affinity_eV": 1.38, "ionisation_energy_hse06_eV": 1.53, "electron_affinity_hse06_eV": 1.07, "work_function_eV": 1.73, "gap_at_face_eV": 0.0, "tensile_surface_stress_averaged_over_directions_N_per_m": 0.7, "outer_atoms_move_out_from_slab_middle_A": {"Ca": {"least": -0.39, "greatest": -0.21}, "O": -0.15}}, "structure": {"cell": {"a": 4.696}, "sites": [["Ca", "3c", 0, 0.5, 0.5], ["Si", "1a", 0, 0, 0], ["O", "1b", 0.5, 0.5, 0.5]], "relaxed_in": "r²SCAN", "starting_structure": "a calculated one from the Open Quantum Materials Database", "slab": {"atoms": 50, "thickness_A": 23.5, "surface_cell": {"a": 4.7, "b": 9.39, "gamma": 90.0}}}, "ground_state": {"method": "r²SCAN", "program": "dft", "energy_above_hull_meV_per_atom": 0, "magnetic_order": "none"}, "notes_on_the_results": {"notes": ["Those differ slightly, which adds to the error of any difference between the runs, and can by itself fail a check.", "The ionisation energy lies outside the usual range, so it may be wrong.", "The face has states of its own at the Fermi level. Moments or a larger reconstruction could open a gap and lower the energy.", "In the slab's middle the Fermi level lies 0.2 eV under the crystal's gap. In a thick crystal, charge would pass between the face and the inside and bend the bands, so the ionisation energy and the affinity may be too low by about as much.", "HSE06 was run on a mesh that is coarse for a slab with no gap, so its band edges are less sure.", "Another cut of this face, which the learned potential puts about as low or lower, wasn't calculated to the end or failed a check.", "The remaining notes are on the crystal's structure and ground state.", "In r²SCAN, a gap as narrow as this crystal's is often half the real one, or less."]}, "run_times": {"this_property": ["The learned potential PET-OMat, first guess at the structure, which DFT may not use (5 atoms): 8 s on 4 vCPUs (AMD EPYC).", "The learned potential PET-OMat, screening and relaxations of candidate slabs, 3 runs (at most 128 atoms): from 47 s (1 face) to 1.9 min (7 faces) on 16 vCPUs, summing to 3.5 min.", "r²SCAN relaxation in a fixed cell, 7 runs (cell with vacuum): from 20 s (25 atoms, 20 k-points, 6 steps) to 93 s (90 atoms, 9 k-points, 5 steps) on 16 vCPUs (AMD EPYC), summing to 5.6 min.", "r²SCAN single point, 9 runs: from 6 s (5 atoms, 288 k-points) to 46 s (25 atoms, 36 k-points, cell with vacuum) on 4 vCPUs, summing to 3.8 min.", "r²SCAN single point, 10 runs: from 13 s (10 atoms, 1,008 k-points) to 1.8 min (45 atoms, 72 k-points, cell with vacuum) on 16 vCPUs (AMD EPYC), summing to 7.8 min.", "r²SCAN single point with band energies, 2 runs (cell with vacuum): 49 s (35 atoms, 30 k-points, bands at 22 k-points) and 2.3 min (90 atoms, 9 k-points, bands at 12 k-points) on 16 vCPUs (AMD EPYC).", "r²SCAN single point with band energies, 2 runs (5 atoms, bands at 1 k-point): 4 s (128 k-points) and 5 s (256 k-points) on 4 vCPUs (Intel Xeon).", "HSE06 single point (5 atoms, 128 k-points): 7 s on 16 vCPUs (AMD EPYC).", "HSE06 single point with band energies (5 atoms, 128 k-points, bands at 2 k-points): 10 s on 16 vCPUs (AMD EPYC).", "HSE06 single point, 2 runs (cell with vacuum): 52 s (25 atoms, 12 k-points) and 7.9 min (60 atoms, 4 k-points) on 16 vCPUs.", "r²SCAN single point (30 atoms, 15 k-points, cell with vacuum): 51 s on 4 vCPUs (AMD EPYC).", "HSE06 single point (30 atoms, 15 k-points, cell with vacuum): 11 min on 16 vCPUs (AMD EPYC).", "Together these used 11 vCPU-hours.", "These runs were for 5 cuts of its faces together."]}}